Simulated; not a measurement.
{"formula": "CaSi2", "space_group": "P-3m1", "property": "surface energy and work function", "of": {"face": "(1 0 -1 1)", "termination": "Si, with Ca at 0.70 Å beneath it as cut"}, "method": {"name": "r²SCAN on a slab", "program": "dft", "known_error": "In our r²SCAN tests, work functions were 0.2 eV too low on average and up to 0.7 (37 faces of 16 crystals), and five elements' mean surface energies within 21% of measurement; compounds' are untested."}, "notes": ["The surface stress is rough: in our test on one face of a metal, it went from 0.8 to 1.9 N/m with the mesh and the thickness.", "The cut breaks 17.3 Ca–Si (3.03 Å) and 4.3 Si–Si (2.39 Å) bonds per nm², for the two new faces together.", "The slab is bare and stoichiometric. A learned potential (PET-OMat) chose its cut and starting positions, from which r²SCAN relaxed it. A reconstruction may have been missed, and no other thickness was tried.", "The remaining notes are on the crystal's structure and ground state.", "A real form can lie above another if it is made at high pressure or temperature. DFT can also misrank two forms, as r²SCAN puts rutile above anatase, and hcp Co above bcc."], "structure": {"cell": {"a": 3.882, "c": 4.921}, "sites": [["Ca", "1a", 0, 0, 0], ["Si", "2d", "1/3", "2/3", 0.4149]], "relaxed_in": "r²SCAN", "starting_structure": "a calculated one from the Materials Project", "slab": {"atoms": 18, "thickness_A": 16.7, "surface_cell": {"a": 3.88, "b": 6.27, "gamma": 72.0}}}, "values": {"surface_energy_J_per_m2": 0.8, "work_function_eV": 3.58, "tensile_surface_stress_averaged_over_directions_N_per_m": 1.4, "outer_atoms_move_out_from_slab_middle_A": {"Si": -0.25}}, "ground_state": {"method": "r²SCAN", "program": "dft", "energy_above_hull_meV_per_atom": 20, "magnetic_order": "none"}, "notes_on_the_results": {"notes": ["The remaining notes are on the crystal's structure and ground state.", "The crystal lies 20 meV per atom above another structure of this formula, one from the Materials Project in space group R-3m."]}, "run_times": {"this_property": ["The learned potential PET-OMat, first guess at the structure, which DFT may not use (3 atoms): 9 s on 4 vCPUs (AMD EPYC).", "The learned potential PET-OMat, screening and relaxations of candidate slabs, 3 runs (at most 112 atoms): from 18 s (1 face) to 2.1 min (12 faces) on 16 vCPUs (AMD EPYC), summing to 2.7 min.", "r²SCAN relaxation in a fixed cell (18 atoms, 60 k-points, cell with vacuum, 6 steps): 49 s on 4 vCPUs (AMD EPYC 9R45).", "r²SCAN relaxation in a fixed cell, 3 runs (cell with vacuum): from 24 s to 32 s (both of those: 18 atoms, 60 k-points, 6 steps) on 16 vCPUs, summing to 83 s.", "r²SCAN single point, 4 runs: from 14 s (6 atoms, 1,764 k-points) to 24 s (18 atoms, 196 k-points, cell with vacuum) on 16 vCPUs, summing to 76 s.", "r²SCAN single point, 4 runs: from 9 s (3 atoms, 14×14×14 k-mesh) to 40 s (3 atoms, 4,704 k-points) on 4 vCPUs, summing to 93 s.", "Together these used 96 vCPU-minutes.", "These runs were for 4 cuts of its faces together."]}}